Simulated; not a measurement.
{"formula": "Ca3CuAu", "space_group": "C2/m", "property": "Mössbauer parameters", "of": {"nucleus": "197Au"}, "method": {"name": "r²SCAN", "program": "dft", "known_error": "Those of linear gold(I) were 11 to 38% too small, and those of square-planar gold(III) up to 1.9 mm/s off, most of all where the measured one is near zero."}, "notes": ["Spin–orbit coupling is left out, which can move the gradients at and beside Au. In our tests it moved some heavy elements' by next to nothing, and Bi's in Bi₂Se₃ by over half.", "The line was fitted to shifts from −1.47 to +2.45 mm/s, so one outside that range may be further off."], "values": {"sites": {"Au": {"isomer_shift_mm_per_s": null, "quadrupole_splitting_mm_per_s": -1.5, "Vzz_1e21_V_per_m2": -14.0, "asymmetry": 0.2, "Vzz_axis": "along a"}}}, "structure": {"cell": {"a": 15.885, "b": 4.118, "c": 8.386, "beta": 90.14}, "sites": [["Ca", "4i", 0.0523, 0, 0.182], ["Ca", "4i", 0.2396, 0, 0.8183], ["Ca", "4i", 0.3948, 0, 0.4322], ["Cu", "4i", 0.217, 0, 0.4479], ["Au", "4i", 0.4006, 0, 0.0708]], "relaxed_in": "r²SCAN", "starting_structure": "a calculated one from the Alexandria database"}, "ground_state": {"method": "r²SCAN", "program": "dft", "energy_above_hull_meV_per_atom": 52, "magnetic_order": "none"}, "notes_on_the_results": {"notes": ["The parameters are for atoms at rest. Velocities are for the γ ray of 77.3 keV. The splitting has the sign of eQVzz, for the ground level's tabulated quadrupole moment Q of +547 mb (Stone, IAEA, INDC(NDS)-0833, 2021).", "At Au the isomer shift comes out as +6.71 mm/s.", "By Löwdin's projections in the DFT code, Au's d orbitals hold 9.70 electrons, and dxy + dx²−y² − (dxz + dyz)/2 − dz² is 0.00, with z along the axis of Vzz. These counts move charge from anions to cations, so they compare only between sites with like neighbours, and to about 0.03 electron. A positive imbalance makes Vzz more positive, but uneven p orbitals, which aren't counted, often outweigh it.", "The isomer shift is against a source in Pt, from the density at the nucleus by a straight line that is fitted to the measured shifts of 12 sites. It misses those by nearly a fifth of their range, so the shift isn't given as a value."]}, "run_times": {"this_property": ["r²SCAN single point with electric field gradients (10 atoms, 1,470 k-points): 87 s on 16 vCPUs (Intel Xeon).", "r²SCAN single point with electric field gradients on a coarser k-mesh as a check (10 atoms, 768 k-points): 1.9 min on 4 vCPUs (Intel Xeon).", "r²SCAN single point (10 atoms, 384 k-points): 35 s on 16 vCPUs (Intel Xeon).", "Together these used 40 vCPU-minutes."]}}